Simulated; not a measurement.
{"formula": "BaCa2ZnO4", "space_group": "Cmcm", "property": "band gap", "method": {"name": "HSE06, without phonons or spin–orbit coupling, but for the values that name the coupling", "program": "dft"}, "notes": ["Coordinates of k are in the reciprocal axes of the conventional cell."], "values": {"band_gap_eV": 4.72, "gap_type": "indirect", "valence_top_at": "Γ", "conduction_bottom_at": "zone-boundary point k = (0, 1, 0)", "least_direct_gap_eV": 4.82, "least_direct_gap_at": "Γ", "band_gap_with_spin_orbit_eV": 4.71}, "structure": {"cell": {"a": 3.454, "b": 11.726, "c": 11.747}, "sites": [["Ba", "4c", 0, 0.1065, 0.25], ["Ca", "8f", 0, 0.3695, 0.0438], ["Zn", "4c", 0, 0.8372, 0.25], ["O", "4a", 0, 0, 0], ["O", "4c", 0, 0.4251, 0.25], ["O", "8f", 0, 0.2607, 0.6177]], "relaxed_in": "r²SCAN", "starting_structure": "a calculated one from the Alexandria database"}, "ground_state": {"method": "r²SCAN", "program": "dft", "energy_above_hull_meV_per_atom": 24, "band_gap_eV": 3.73, "magnetic_order": "none"}, "notes_on_the_results": {"notes": ["The gap with spin–orbit coupling is HSE06's, less the 0.01 eV that the coupling takes from the gap in r²SCAN on this structure."], "on_the_method": {"known_error": "In our tests on crystals other than halides to which it gave 4 to 6 eV, HSE06 missed 14 measured band gaps by 0.4 eV on average, nearly always too narrow, and 28 edges of absorption by as much, either way."}}, "run_times": {"this_property": ["HSE06 single point with band energies (16 atoms, 24 k-points, bands at 5 k-points): 26 s on 16 vCPUs (AMD EPYC).", "r²SCAN+SOC single point with band energies (16 atoms, 48 k-points, with a search for the band edges over many further k-points): 23 s on 16 vCPUs (AMD EPYC).", "Together these used 13 vCPU-minutes.", "Of these, the runs added for a study of the band edges with spin–orbit coupling (methods run: r²SCAN+SOC) used 6.1 vCPU-minutes.", "A calculation may also rest on runs that weren't added for it."]}}